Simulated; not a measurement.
{"formula": "SrPd4F12", "space_group": "Im-3", "property": "band gap", "method": {"name": "HSE06, without phonons or spin–orbit coupling", "program": "dft", "known_error": "In our one test on a magnet of a 4d or 5d metal HSE06's gap was about 2 eV wider than the measured one, and in 44 magnetic insulators of 3d metals it missed by 0.7 eV on average."}, "notes": ["HSE06's band edges were sought on its k-mesh, at points where the ground state's bands lie at or near their edges, and where its own levels pointed to a narrower gap. So a place that symmetry doesn't fix is usually taken from those bands, and is only rough.", "Coordinates of k are in the reciprocal axes of the conventional cell.", "The remaining notes are on the crystal's structure and ground state.", "Without a U, r²SCAN can turn an insulating oxide or halide with moments into a metal.", "r²SCAN can give a metal moments that are too large, or that the real one lacks, and can choose the wrong order."], "caution": "Some of these results are doubtful; see the notes after them.", "structure": {"cell": {"a": 8.073}, "sites": [["Sr", "2a", 0, 0, 0], ["Pd", "8c", 0.25, 0.25, 0.25], ["F", "24g", 0, 0.1927, 0.2678]], "relaxed_in": "r²SCAN", "starting_structure": "a calculated one from the Alexandria database"}, "values": {"band_gap_eV": 0.26, "gap_type": "indirect", "valence_top_at": "P", "conduction_bottom_at": "near k = (0.48, 0.01, 0)", "least_direct_gap_eV": 0.49, "least_direct_gap_at": "N"}, "ground_state": {"method": "r²SCAN", "program": "dft", "energy_above_hull_meV_per_atom": 55, "band_gap_eV": 0.0, "magnetic_order": "antiferromagnetic"}, "notes_on_the_results": {"notes": ["HSE06's state is the lower of two that were found with the d or f orbitals filled differently, by 2 meV per atom.", "The remaining notes are on the crystal's structure and ground state.", "In its magnetic order, a distortion strains the crystal by up to 2.8% and shifts atoms by up to 0.08 Å, which is averaged out in the structure that is given."]}, "run_times": {"this_property": ["HSE06 single point with band energies, 3 runs (17 atoms, 4×4×4 k-mesh, spin-polarised): from 6.8 min (bands at 3 k-points) to 15 min (bands at 7 k-points) on 16 vCPUs (AMD EPYC), summing to 34 min.", "PBEsol+U single point, 3 runs (17 atoms, 16 k-points, spin-polarised): 9 to 15 s each on 4 vCPUs (AMD EPYC), summing to 35 s.", "PBEsol+U search for the lowest filling of the orbitals (17 atoms, 16 k-points, spin-polarised, light settings): 2.2 min on 4 vCPUs (AMD EPYC).", "PBEsol+U single point, 3 runs (17 atoms, 16 k-points, spin-polarised): 15 to 20 s each on 4 vCPUs (AMD EPYC), summing to 50 s.", "PBEsol+U single point, 2 runs (17 atoms, 16 k-points, spin-polarised): 50 to 62 s each on 16 vCPUs (AMD EPYC).", "Together these used 9.7 vCPU-hours."]}}